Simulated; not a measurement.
{"formula": "Sc6Ge2AsS3", "space_group": "C2/m", "property": "relaxed structure and formation energy", "method": {"name": "r²SCAN", "program": "dft", "known_error": "On compounds other than oxides and halides in our tests, it missed measured formation enthalpies by 0.06 eV per atom and volumes by 1.6% on average. Its competing phases and elements may have used any of our builds. Put on one zero, their energies agreed within 0.13 meV per atom in nine of ten, but about one magnetic run in fifty ended in another state."}, "notes": ["A learned potential took the relaxation's first steps, and DFT finished it. No distortion of lower symmetry was looked for, except any that an order of spins or orbitals brings, so the crystal may be unstable against one.", "The hull is built from a list of measured and predicted phases of these elements, in the same method. Most of those were relaxed by a learned potential and then loosely by DFT, which in a few left the potential's cell as it was.", "In our tests the cohesive energies of 22 transition metals missed by 0.4 eV per atom on average, and a compound carries its elements' errors in proportion.", "The states at the Fermi level are averaged over about 0.1 eV.", "A label such as Sc1 counts that element's sites, in the structure's order.", "The formation energy is relative to hcp Sc (ferromagnetic in r²SCAN, unlike the real metal; the moments lower that metal by about 40 meV per Sc atom), diamond Ge, black As (not its usual form) and orthorhombic S₈.", "Our list of phases has no other structure of this formula, so none was compared."], "structure": {"cell": {"a": 16.576, "b": 3.791, "c": 7.618, "beta": 103.53}, "sites": [["Sc", "4i", 0.1665, 0, 0.5832], ["Sc", "4i", 0.1671, 0, 0.0865], ["Sc", "4i", 0.4979, 0, 0.7489], ["Ge", "4i", 0.3331, 0, 0.6662], ["As", "2a", 0, 0, 0], ["S", "2c", 0, 0, 0.5], ["S", "4i", 0.3345, 0, 0.1656]], "relaxed_in": "r²SCAN", "before_relaxation": {"source": "a calculated one from the Alexandria database", "space_group": "C2/m", "cell": {"a": 16.591, "b": 3.793, "c": 7.63, "beta": 103.63}, "sites": [["Sc", "4i", 0.1656, 0, 0.5853], ["Sc", "4i", 0.1674, 0, 0.0848], ["Sc", "4i", 0.4985, 0, 0.748], ["Ge", "4i", 0.3327, 0, 0.6654], ["As", "2a", 0, 0, 0], ["S", "2c", 0, 0, 0.5], ["S", "4i", 0.3345, 0, 0.1654]]}}, "values": {"formation_energy_eV_per_atom": -1.651, "energy_above_hull_meV_per_atom": 12, "cohesive_energy_eV_per_atom": 5.29, "band_gap_eV": 0.0, "states_at_fermi_level_per_eV_per_atom": 0.2, "unenhanced_sommerfeld_coefficient_mJ_per_K2_per_mol_of_atoms": 0.48, "density_g_per_cm3": 4.18, "volume_Å3_per_atom": 19.39, "magnetic_order": "none", "dimensions_of_bonding": 3, "is_polar": false, "nearest_neighbours_Å": {"Sc–Ge": 2.66, "Sc–S": 2.68, "Sc–As": 2.69}, "neighbours": {"Sc1": "3 Ge at 2.68 Å and 3 S (1 at 2.68 and 2 at 2.70 Å)", "Sc2": "2 Ge at 2.67 Å, 1 As at 2.69 Å and 3 S (2 at 2.69 and 1 at 2.70 Å)", "Sc3": "1 Ge at 2.66 Å, 3 S (2 at 2.69 and 1 at 2.70 Å) and 2 As at 2.69 Å", "Ge": "6 Sc (1 at 2.66, 2 at 2.67 and 3 at 2.68 Å) [octahedron]", "As": "6 Sc at 2.69 Å [AsSc₆ octahedron]", "S1 and S2": "6 Sc at 2.68 to 2.70 Å [SSc₆ octahedron]"}, "shortest_distances_of_other_pairs_Å": {"Sc–Sc": 3.77, "Ge–Ge": 3.78}, "lowest_mixture_of_other_formulas": [{"formula": "Sc3GeS2", "space_group": "Immm", "share_of_atoms": 0.7, "formation_energy_eV_per_atom": -1.76, "structure_is_from": "Alexandria"}, {"formula": "Sc6As5S", "space_group": "C2/m", "share_of_atoms": 0.2, "formation_energy_eV_per_atom": -1.706, "structure_is_from": "Alexandria"}, {"formula": "ScGe", "space_group": "Cmcm", "share_of_atoms": 0.1, "formation_energy_eV_per_atom": -0.895, "structure_is_from": "the Materials Project"}], "energy_above_that_mixture_meV_per_atom": 12}, "notes_on_the_results": {"notes": ["Through its 3 S, Sc1 shares edges with 3 Sc, and corners with 9 Sc (Sc–S–Sc 89 to 180°). Through its 1 As and 3 S, Sc2 shares edges with 5 Sc, and corners with 10 Sc (Sc–As/S–Sc 89 to 180°). Through its 2 As and 3 S, Sc3 shares edges with 8 Sc, and corners with 9 Sc (Sc–S/As–Sc 89 to 180°). That count leaves out Ge.", "No lower state came from starting with parallel spins."]}, "run_times": {"relaxation_and_ground_state": ["The learned potential PET-MAD, first guess at the structure, which DFT may not use (12 atoms): 11 s on 4 vCPUs (AMD EPYC).", "r²SCAN single point, 2 runs (12 atoms): 11 s (135 k-points, light settings) and 13 s (36 k-points, spin-polarised) on 4 vCPUs (AMD EPYC).", "r²SCAN single point, 3 runs (12 atoms): from 9 s (135 k-points, spin-polarised, light settings) to 11 s (450 k-points) on 16 vCPUs (AMD EPYC), summing to 30 s.", "r²SCAN relaxation (12 atoms, 200 k-points, 5 steps): 14 s on 16 vCPUs (AMD EPYC).", "r²SCAN single point with band energies (12 atoms, 192 k-points, bands at 282 k-points): 15 s on 16 vCPUs (AMD EPYC).", "Together these used 18 vCPU-minutes."]}}